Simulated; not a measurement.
{"material": "amorphous Si₅₅Y₃₆Ca₉ oxynitride with 53% N", "nominal_atomic_percent": {"Ca": 3.8, "N": 30.61, "O": 27.15, "Si": 23.23, "Y": 15.21}, "how_its_cells_were_made": "The learned potential PET-MAD-S 1.6 cooled 6 melts of about 103 atoms (starting temperature 3900 to 4400 K) at 85 to 96 K/ps, with its pressure corrected to DFT's, to 45% of their starting temperature, and then to 300 K in a few ps. VASP, in r²SCAN+rVV10 without spin, then relaxed each glass's atoms and volume at 0 K. Springs kept the hot anions from pairing. So fast a quench leaves more disorder than a real glass has, and the composition may really crystallise or unmix.", "cell": "Number 5 of 6. One cell's values scatter about the glass's.", "atoms_in_the_cell": {"Ca": 4, "N": 32, "O": 28, "Si": 24, "Y": 16}, "structure": {"method": "A learned potential's quench, last relaxed in r²SCAN+rVV10 by our DFT code.", "cubic_cell_side_angstrom": 11.085, "positions_angstrom": {"Ca": [[3.32, 4.73, 1.13], [9.32, 8.91, 2.55], [8.24, 8.75, 9.72], [0.92, 7.35, 6.5]], "N": [[1.2, 7.99, 10.51], [10.34, 5.39, 7.23], [8.71, 4.41, 5.08], [3.9, 1.77, 0.61], [8.58, 11.02, 8.1], [7.58, 0.63, 2.18], [5.49, 10.02, 1.94], [4.74, 7.52, 3.31], [9.16, 4.17, 9.21], [7.09, 6.33, 2.44], [8.66, 2.14, 0.09], [6.69, 6.74, 5.38], [3.76, 7.4, 6.0], [0.03, 0.18, 6.91], [6.22, 3.13, 8.34], [3.44, 8.57, 0.88], [3.15, 9.37, 3.67], [0.1, 5.02, 4.09], [7.35, 4.46, 0.34], [8.82, 10.99, 5.26], [1.65, 7.4, 4.13], [0.87, 9.14, 1.94], [7.46, 8.68, 4.0], [6.38, 0.27, 10.73], [5.4, 4.05, 2.22], [1.74, 0.71, 2.37], [0.79, 4.05, 9.25], [1.61, 6.35, 1.63], [9.39, 2.65, 2.73], [0.46, 9.93, 4.55], [9.69, 7.13, 5.29], [2.23, 5.58, 7.36]], "O": [[3.23, 3.37, 8.84], [5.16, 5.88, 0.27], [1.31, 10.73, 10.9], [8.03, 9.36, 0.75], [2.14, 2.04, 6.31], [8.07, 8.71, 6.8], [4.26, 9.3, 8.75], [1.51, 2.94, 0.92], [6.38, 10.53, 6.4], [4.82, 6.09, 7.99], [0.0, 1.51, 4.85], [10.3, 6.89, 2.46], [3.36, 0.64, 8.91], [10.61, 2.82, 7.01], [10.85, 1.29, 9.25], [2.68, 5.59, 10.12], [4.42, 4.51, 5.96], [6.24, 7.69, 9.4], [2.78, 2.98, 3.05], [4.6, 1.05, 4.11], [6.51, 2.63, 5.22], [1.76, 9.64, 8.43], [10.49, 9.75, 9.28], [10.03, 4.56, 0.76], [7.66, 6.0, 7.86], [9.62, 6.87, 9.53], [10.27, 0.22, 1.51], [3.44, 10.62, 6.51]], "Si": [[3.42, 7.76, 4.42], [9.03, 1.42, 1.61], [6.43, 7.26, 3.71], [0.58, 1.74, 6.44], [4.31, 8.9, 2.32], [6.93, 10.5, 1.06], [7.98, 10.39, 6.64], [2.67, 1.97, 1.71], [0.76, 10.8, 1.44], [8.88, 3.81, 10.94], [1.41, 9.03, 3.57], [3.21, 10.32, 8.04], [6.25, 5.29, 1.41], [3.74, 5.86, 6.73], [10.26, 0.07, 8.39], [10.6, 3.94, 8.19], [8.14, 7.76, 5.36], [9.15, 5.81, 8.42], [9.98, 5.46, 5.44], [2.29, 4.71, 8.77], [0.92, 9.46, 9.82], [0.65, 6.36, 3.11], [10.51, 10.93, 5.32], [1.82, 7.97, 1.01]], "Y": [[1.72, 2.02, 9.96], [8.59, 2.27, 4.75], [6.33, 5.14, 9.44], [6.19, 2.32, 1.01], [5.76, 8.12, 7.24], [6.8, 4.62, 6.27], [7.57, 1.55, 9.25], [4.13, 7.39, 10.04], [4.71, 3.24, 4.1], [0.31, 5.87, 10.74], [2.68, 0.38, 4.62], [0.45, 3.01, 3.03], [6.4, 10.8, 4.06], [4.28, 10.79, 10.94], [4.41, 2.27, 7.46], [8.96, 5.11, 2.73]]}}, "density": {"method": "The volume that VASP's r²SCAN+rVV10 gave after the learned potential's quench.", "known_error": "It was 4% from the measured density (root mean square) in 45 oxide glasses and dense films.", "g_per_cm3": 3.84}, "thermal_conductivity": {"method": "Calculated by the harmonic theory of Allen and Feldman, in r²SCAN+rVV10 without spin, by our plane-wave PAW DFT code. That relaxed the cell's atoms again at its volume, to 0.003 eV/Å, and found its force constants by perturbation theory, at 500 eV and Γ. They were interpolated to 4×4×4 wavevectors, with the long-ranged forces of the Born charges. A mode's diffusivity sums its couplings to the others by the heat flux, and we gave that sum's delta function a Gaussian's standard deviation of 1.3 meV, which is four spacings of the lower half of the modes. The modes have Bose–Einstein statistics, and the structure is frozen at every temperature. Anharmonicity, the long free paths of sound waves, any electrons' heat and a film's interfaces are left out.", "known_error": "It usually reads low, and it failed its check on films. For about 55 bulk oxide glasses at room temperature, it gave a median 0.8 of the measured value, and 0.65 to 1.1 for eight in ten. About a quarter of those were measured as diffusivities, which we multiplied by our own heat capacities. For 19 oxide and nitride films the median was 0.8 too, but that range was 0.5 to 1.6, and it predicted the changes between one laboratory's films no better than assuming none. In–Zn and In–Ga–Zn oxides read 0.45 to 0.75, and no oxide of Hf or Zr could be checked. Other temperatures are nearly unchecked, and the cold values can be much lower still, as Si₃N₄'s was at 100 K.", "at_300_k_w_per_m_k": 0.825, "along_x_y_and_z_at_300_k_w_per_m_k": [0.841, 0.794, 0.839], "by_temperature_w_per_m_k": {"100 K": 0.405, "150 K": 0.567, "200 K": 0.682, "250 K": 0.764, "300 K": 0.825, "400 K": 0.905, "500 K": 0.952, "600 K": 0.981}}, "dielectric_response": {"method": "Perturbation theory in r²SCAN+rVV10 by our DFT code, on a shifted 2×2×2 mesh, with the ions' part from the harmonic modes at Γ. One soft mode can dominate that part in a cell.", "known_error": "These weren't themselves checked against measurements. In 356 oxide cells both constants were a median 2% above those of a method in VASP, whose static constant erred by about 25% against measured oxides. That one was 1.6 to 1.8 times too high for five of nine films with much La or Zr, and only 0.4 to 0.6 of the four highest measured constants, those of Nb₂O₅, SrTa₂O₆, LaLuO₃ and a bismuth borate.", "electronic_dielectric_constant": 3.96, "static_dielectric_constant": 12.5, "mean_born_charges_e": {"Ca": 2.52, "N": -2.54, "O": -2.17, "Si": 3.12, "Y": 3.58}}, "run_times": ["r²SCAN+rVV10 relaxation, perturbation theory with a field and Allen–Feldman sums in our DFT code (104 atoms): 514 s on 16 vCPUs (AMD EPYC)."]}